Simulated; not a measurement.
{"formula": "HgGa2Te4", "space_group": "I-4", "property": "piezoelectric response", "method": {"name": "r²SCAN+rVV10, from the Berry phases and stresses of strained cells, the Born charges and the vibrations at Γ, at 0 K, with the response to a field in r²SCAN", "program": "dft", "known_error": "In our tests of r²SCAN on three crystals like wurtzite, d₃₃ was 2 to 20% from the measured one, and a soft crystal's coefficients, or those whose electrons' and atoms' parts largely cancel, can be much further off."}, "notes": ["The coefficients are the independent ones of one domain, in Voigt's notation, with x along a and y in the plane of a and b. e is for a held strain, and d for a free crystal. Both change sign in the inverted crystal.", "The values leave out spin–orbit coupling.", "The remaining notes are on the crystal's structure and ground state.", "Without spin–orbit coupling, a narrow gap in r²SCAN+rVV10 of a compound of Sb, Te, Hg or Tl can be too wide as well as too narrow.", "With spin–orbit coupling a gap in r²SCAN+rVV10 is usually too narrow, so it needn't be nearer the real one than the gap without."], "caution": "Some of these results are doubtful; see the notes after them.", "structure": {"cell": {"a": 6.147, "c": 11.787}, "sites": [["Hg", "2a", 0, 0, 0], ["Ga", "2b", 0, 0, 0.5], ["Ga", "2c", 0, 0.5, 0.25], ["Te", "8g", 0.2223, 0.2491, 0.6392]], "relaxed_in": "r²SCAN+rVV10", "starting_structure": "a calculated one from the Materials Project"}, "values": {"largest_longitudinal_e_C_per_m2": 0.18, "largest_longitudinal_d_pC_per_N": 3.5, "largest_shear_d_pC_per_N": 6.4, "size_of_hydrostatic_d_pC_per_N": 0.0, "largest_longitudinal_g_mV_m_per_N": 28.6, "largest_thickness_coupling_k2_percent": 0.4, "largest_shear_thickness_coupling_k2_percent": 0.8, "largest_clamped_film_e31f_C_per_m2": 0.17, "largest_harvesting_figure_GPa": 0.22, "e_C_per_m2": {"e14": 0.16, "e15": -0.03, "e31": 0.02, "e36": 0.15}, "d_pC_per_N": {"d14": 6.0, "d15": -1.3, "d31": 0.7, "d36": 6.2}, "elastic_constants_GPa": {"C11": 49.4, "C12": 21.7, "C13": 28.5, "C33": 50.5, "C44": 26.9, "C66": 23.4, "C16": 0.0}}, "ground_state": {"method": "r²SCAN+rVV10", "program": "dft", "energy_above_hull_meV_per_atom": 0, "magnetic_order": "none"}, "notes_on_the_results": {"notes": ["The longitudinal e is largest in size along (x, y, z) = (0.54, 0.61, 0.58), at +0.18 C/m². Of that, −0.63 comes from the electrons with the atoms held, and +0.81 from the atoms' shifts.", "A plate's most nearly longitudinal thickness vibration has a coupling k² of up to 0.4%, with the plate's normal along (x, y, z) = (0.55, 0.63, 0.55). Along it, the static permittivity with the cell held is 13.8, and the stiffness against stretching is 68 GPa. A shear thickness vibration's k² is up to 0.8%, with the normal along (x, y, z) = (0.63, 0.78, 0.00). Its motion is along (x, y, z) = (0.00, 0.00, 1.00), with an e of 0.17 C/m² in size and a stiffness at zero field of 26.9 GPa. The static permittivity along that normal is 14.1.", "In a film that its substrate holds in the plane, the transverse coefficient e₃₁,f, which is the charge on its faces for a stretch in the plane, is up to 0.17 C/m² in size, with the film's normal along (x, y, z) = (−0.13, 0.99, 0.04). With that normal, e₃₁,f is +0.17 C/m² for a stretch along (x, y, z) = (0.71, 0.06, 0.71), against −0.16 for one across that. Of the +0.17, −0.53 comes from the electrons with the atoms held, and +0.70 from the atoms' shifts. The harvesting figure e₃₁,f²/ε is up to 0.22 GPa, with the normal along (x, y, z) = (−0.13, 0.99, 0.04), where the film's relative permittivity is 14.1.", "In size, the largest longitudinal d is 3.5 pC/N, along (x, y, z) = (0.56, 0.60, 0.58). The largest voltage coefficient g of a plate with electrodes on its faces, which is d over the free crystal's permittivity, both along its normal, is 28.6 mV m/N, along (x, y, z) = (0.55, 0.59, 0.58). The largest shear coefficient of any cut is 6.4 pC/N in size, with the field along c, and the shear in the plane normal to the field. The crystal isn't polar, so an equal pressure on all sides gives no polarisation.", "The electrons' and the atoms' parts largely cancel, so e and the figures that follow from it are rough."]}, "run_times": {"this_property": ["r²SCAN+rVV10 finite-difference Γ-point phonons with their ground state (7 atoms, 5×5×5 k-mesh): 6 s on one H100 GPU.", "r²SCAN DFPT permittivity and Born charges with their ground state (7 atoms, 5×5×5 k-mesh, 7×7×7 k-mesh for the density and further k-points of its own for the field's response): 52 s on 16 vCPUs (AMD EPYC).", "r²SCAN+rVV10 single point with Berry-phase polarisation, 5 runs (7 atoms, 6×6×6 k-mesh): 26 to 63 s each on 4 vCPUs (Intel Xeon), summing to 3.4 min.", "Together these used 27 vCPU-minutes and 6 s of an H100."]}}